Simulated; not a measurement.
{"material": "amorphous SiO₂/largely crystalline HfO₂ with an oxide layer of 50% Al and 50% Ga", "family": "dipole layers between amorphous silica and largely crystalline hafnia", "design": {"dopant": "Ga", "codopant": "Al", "share": 50}, "added_cations_1e14_per_cm2": {"Al": 3.63, "Ga": 3.63}, "method": "Learned potentials made this structure. NEP89 quenched the two films, and PET-MAD relaxed them, and then, with every mass set to 25 u, melted the middle of the stack at 5000 K, held it at 3200 K for 4.5 ps, cooled it to 1400 K in 9 ps and then to 100 K, and relaxed it. r²SCAN at 500 eV (PAW, Γ point, dipole correction) then relaxed it for up to 12 steps, towards 0.12 eV/Å. Atoms tagged 0 stayed where the potentials put them, and those tagged 2 moved as one body. The undoped stacks' and crystalline oxides' values were calculated beforehand in the DFT code, with the same PAW files. A threshold shift is the vacuum step of a blank, which is the same stack with a layer of HfO₂, less this stack's.", "check_against_measurements": "This method missed its check: for six elements, differences between mean shifts were 0.32 V off, where 0.25 was allowed and predicting no change gives 0.44. That supports a large change's direction, and not its size. The other quantities are unchecked. Measured with Al alone, in other stacks: +40 mV for each 10¹⁴/cm² (Suarez-Segovia et al., IEEE Electron Device Letters), and +0.12 V for 0.56 nm of its oxide (Zheng et al., IEEE Transactions on Electron Devices, 2022). No measured shift was compared for Ga.", "limits": "There is no silicon channel, gate metal or fixed charge, and the layer was put at the interface by hand. The potentials have no explicit long-range electrostatics. PET-MAD's energies favour large dipoles more than r²SCAN's do, so it probably exaggerates differences between layers. The slab's free faces can set its gap. The melt's height is fixed by an assumed volume for each oxide, which the added thickness mostly repeats.", "note": "This is one small glass. Its step scatters from glass to glass by 0.6 to 1.2 V, depending on the layer, so only the mean of many is a prediction. A state's shares are as the DFT code divides it among the atoms, and another division would give other shares.", "zero_of_the_shifts": "The blank only adds HfO₂ to HfO₂, which should shift nothing, yet its vacuum step lies 0.26 ± 0.05 V from that of the stack with no layer, for an unknown cause. So the zero of these shifts is unsure by about that much, and those from the blank were mostly more negative than the measured ones.", "threshold_shift_of_all_cells_V": {"mean": 0.173, "standard_error": 0.076, "cells": 128, "mean_from_the_stack_with_no_layer": 0.437}, "r2SCAN": {"vacuum_step_hafnia_less_silica_eV": -1.419, "slab_gap_eV": 4.013, "highest_filled_state_shares": {"O": 0.95, "Si": 0.0, "Hf": 0.05, "Ga": 0.0, "Al": 0.0}, "lowest_empty_state_shares": {"O": 0.54, "Si": 0.02, "Hf": 0.28, "Ga": 0.13, "Al": 0.02}, "threshold_shift_V": -0.169, "largest_force_left_eV_per_angstrom": 0.095, "dopants": {"Al": {"effective_coordination_number": 3.92, "oxygen_bond_angstrom": 1.8, "share_of_its_oxygens_on_Si": 0.21, "share_of_its_oxygens_on_Hf": 0.71}, "Ga": {"effective_coordination_number": 3.81, "oxygen_bond_angstrom": 1.84, "share_of_its_oxygens_on_Si": 0.47, "share_of_its_oxygens_on_Hf": 0.6}}, "Si_O_Si_bridges": 41, "oxygens_on_one_Si": 14, "O_O_bonds": 0}, "structure_from_the_learned_potentials": {"cell_angstrom": [10.5, 10.5, 29.0], "elements": "O Si O O Si O O O O O O O Si Si O O Si Si O O Si O O O O O O Si Si O Si Si O Si Si Si O Si O O O Si Si O O O O O Si Si O O Si Si O O O O O O Si O O O O Si O O O O Si O O O O Hf O O Hf O O O O O O O Hf O O O O O O Hf O O O O Hf O O O Hf Hf O O Hf Hf O O O O O O O O Hf O Hf O Hf Hf O Hf O Hf O Hf O Hf Hf O Hf O O Hf O Hf Hf O O Hf O Hf O Ga O O Ga O O O Al Al Ga O O Ga Al Al O O O O", "tags": "11101010001001110000010010011111101100010101111100010010000101001011001012222211221111222121212211221211112221111112122212222121211121212221121111111111111111111111", "positions_angstrom": [[0.527, 3.983, 12.333], [0.72, 8.114, 11.059], [10.284, 1.695, 11.099], [10.174, 3.996, 5.48], [4.668, 3.248, 18.03], [6.128, 1.006, 5.957], [5.76, 1.364, 10.534], [4.032, 7.667, 8.581], [0.287, 7.834, 7.795], [8.171, 8.088, 8.145], [3.817, 1.285, 12.238], [9.475, 1.37, 5.871], [5.433, 10.312, 6.852], [3.204, 3.359, 9.522], [10.031, 8.685, 10.102], [8.609, 0.052, 12.39], [9.619, 8.668, 8.545], [2.504, 10.096, 7.113], [2.319, 4.42, 5.858], [2.261, 8.677, 6.311], [0.765, 8.012, 6.251], [7.043, 7.006, 10.298], [1.303, 0.606, 6.74], [10.314, 9.224, 5.64], [7.232, 9.749, 14.732], [5.412, 8.695, 6.534], [7.575, 3.194, 5.781], [0.88, 5.58, 12.464], [4.242, 0.86, 10.723], [4.072, 4.121, 10.65], [6.561, 6.603, 11.833], [8.691, 1.352, 11.353], [9.85, 4.112, 10.11], [4.936, 7.294, 7.277], [3.955, 5.189, 11.844], [0.364, 3.186, 10.923], [6.409, 2.52, 8.084], [6.594, 1.3, 9.145], [6.242, 6.45, 7.724], [1.68, 3.324, 10.012], [8.523, 5.543, 8.703], [8.541, 10.365, 13.999], [10.264, 0.127, 6.524], [8.069, 1.135, 9.851], [0.41, 6.025, 13.913], [3.545, 1.764, 9.529], [4.92, 6.442, 11.657], [6.736, 7.658, 13.052], [9.132, 2.937, 6.188], [0.816, 5.0, 6.112], [6.099, 10.469, 8.334], [2.155, 7.851, 10.329], [6.217, 2.586, 6.458], [9.75, 4.507, 8.577], [1.058, 9.115, 12.252], [9.269, 3.171, 7.792], [0.504, 5.069, 7.71], [4.152, 6.164, 6.4], [0.719, 6.55, 5.547], [4.116, 9.734, 10.575], [3.755, 4.588, 6.631], [2.475, 5.678, 12.187], [2.544, 9.824, 8.705], [3.454, 4.271, 8.194], [8.535, 1.314, 14.812], [7.463, 6.754, 8.716], [4.455, 4.31, 13.144], [8.018, 2.546, 12.157], [3.888, 0.28, 6.711], [4.923, 3.544, 6.132], [3.28, 8.713, 9.591], [9.679, 10.195, 7.987], [3.304, 9.645, 17.355], [2.773, 2.403, 21.5], [0.048, 2.395, 21.695], [4.178, 7.645, 21.991], [2.806, 0.646, 23.452], [8.057, 0.647, 23.452], [10.24, 4.028, 18.059], [4.088, 3.672, 19.541], [0.041, 5.892, 21.7], [8.051, 4.146, 23.466], [0.633, 4.191, 16.089], [0.631, 2.529, 18.997], [9.271, 2.35, 17.114], [0.975, 7.57, 16.087], [9.424, 4.142, 21.991], [2.801, 4.144, 23.461], [0.367, 0.64, 23.51], [6.385, 5.625, 15.259], [2.765, 5.889, 21.503], [8.673, 4.122, 14.802], [8.015, 5.89, 21.505], [8.128, 5.995, 19.348], [8.024, 2.406, 21.505], [0.048, 9.39, 21.692], [5.022, 0.622, 15.692], [1.524, 7.829, 19.532], [1.515, 2.394, 23.083], [8.054, 7.643, 23.456], [2.471, 9.799, 14.824], [5.613, 7.65, 23.52], [3.106, 8.149, 15.944], [10.222, 0.736, 18.073], [1.421, 0.275, 19.125], [9.22, 4.378, 19.796], [4.177, 4.146, 21.99], [6.766, 2.398, 23.088], [5.294, 9.394, 21.699], [1.334, 5.086, 18.541], [8.746, 5.407, 17.423], [9.106, 0.332, 19.713], [8.955, 7.731, 19.794], [3.466, 2.129, 17.699], [6.74, 9.146, 18.664], [0.363, 7.643, 23.515], [6.651, 1.534, 15.884], [5.617, 0.646, 23.513], [9.429, 7.641, 21.988], [5.61, 4.146, 23.519], [5.427, 7.83, 18.076], [4.183, 0.648, 21.987], [2.802, 7.643, 23.458], [6.761, 5.895, 23.091], [5.298, 2.398, 21.698], [4.596, 4.811, 15.196], [5.291, 5.898, 21.704], [2.783, 9.379, 19.372], [2.772, 9.393, 21.502], [2.6, 6.285, 19.307], [10.264, 2.491, 15.219], [3.472, 2.728, 14.99], [1.514, 9.39, 23.083], [9.868, 9.48, 14.472], [8.024, 9.393, 21.503], [2.496, 2.061, 19.499], [0.36, 4.142, 23.517], [9.434, 0.642, 21.985], [6.764, 9.395, 23.085], [3.858, 0.59, 19.92], [1.036, 1.293, 16.433], [1.51, 5.89, 23.087], [4.229, 7.807, 19.832], [3.027, 0.979, 16.007], [9.64, 9.538, 17.243], [1.254, 5.799, 15.463], [8.376, 7.347, 15.548], [6.129, 2.813, 14.374], [4.437, 2.442, 13.435], [0.671, 1.441, 13.835], [7.202, 5.196, 12.268], [4.41, 4.52, 17.103], [8.154, 9.349, 19.664], [9.839, 8.392, 15.942], [7.567, 3.81, 13.326], [5.279, 8.039, 15.926], [6.331, 6.226, 18.621], [1.015, 10.172, 13.665], [8.098, 5.557, 15.754], [6.764, 7.99, 14.77], [3.1, 6.154, 15.112], [0.186, 6.622, 11.445], [3.443, 7.047, 17.623], [6.072, 2.567, 17.533]]}, "structure_after_r2SCAN": {"cell_angstrom": [10.5, 10.5, 29.0], "elements": "O Si O O Si O O O O O O O Si Si O O Si Si O O Si O O O O O O Si Si O Si Si O Si Si Si O Si O O O Si Si O O O O O Si Si O O Si Si O O O O O O Si O O O O Si O O O O Si O O O O Hf O O Hf O O O O O O O Hf O O O O O O Hf O O O O Hf O O O Hf Hf O O Hf Hf O O O O O O O O Hf O Hf O Hf Hf O Hf O Hf O Hf O Hf Hf O Hf O O Hf O Hf Hf O O Hf O Hf O Ga O O Ga O O O Al Al Ga O O Ga Al Al O O O O", "tags": "11101010001001110000010010011111101100010101111100010010000101001011001012222211221111222121212211221211112221111112122212222121211121212221121111111111111111111111", "positions_angstrom": [[0.507, 3.948, 12.358], [0.722, 8.039, 11.0], [10.369, 1.656, 10.975], [10.174, 3.996, 5.48], [4.777, 3.246, 17.873], [6.128, 1.006, 5.957], [5.793, 1.326, 10.554], [4.032, 7.667, 8.581], [0.287, 7.834, 7.795], [8.171, 8.088, 8.145], [3.814, 1.316, 12.201], [9.475, 1.37, 5.871], [5.433, 10.312, 6.852], [3.271, 3.365, 9.526], [10.011, 8.643, 10.101], [8.682, 0.025, 12.254], [9.619, 8.668, 8.545], [2.504, 10.096, 7.113], [2.319, 4.42, 5.858], [2.261, 8.677, 6.311], [0.765, 8.012, 6.251], [7.038, 7.035, 10.272], [1.303, 0.606, 6.74], [10.314, 9.224, 5.64], [7.383, 9.752, 14.638], [5.412, 8.695, 6.534], [7.575, 3.194, 5.781], [0.905, 5.546, 12.452], [4.256, 0.846, 10.705], [4.191, 4.135, 10.612], [6.563, 6.611, 11.781], [8.777, 1.327, 11.226], [9.923, 4.111, 10.098], [4.936, 7.294, 7.277], [3.999, 5.205, 11.799], [0.418, 3.171, 10.918], [6.409, 2.52, 8.084], [6.594, 1.3, 9.145], [6.242, 6.45, 7.724], [1.78, 3.346, 10.1], [8.523, 5.543, 8.703], [8.678, 10.344, 13.858], [10.264, 0.127, 6.524], [8.095, 1.11, 9.762], [0.507, 6.05, 13.903], [3.608, 1.768, 9.496], [4.915, 6.5, 11.634], [6.804, 7.654, 12.989], [9.132, 2.937, 6.188], [0.816, 5.0, 6.112], [6.099, 10.469, 8.334], [2.144, 7.782, 10.251], [6.217, 2.586, 6.458], [9.75, 4.507, 8.577], [1.102, 9.042, 12.164], [9.269, 3.171, 7.792], [0.504, 5.069, 7.71], [4.152, 6.164, 6.4], [0.719, 6.55, 5.547], [4.098, 9.72, 10.58], [3.755, 4.588, 6.631], [2.492, 5.618, 12.124], [2.544, 9.824, 8.705], [3.454, 4.271, 8.194], [8.665, 1.308, 14.614], [7.463, 6.754, 8.716], [4.525, 4.355, 13.098], [8.152, 2.564, 11.99], [3.888, 0.28, 6.711], [4.923, 3.544, 6.132], [3.269, 8.7, 9.582], [9.679, 10.195, 7.987], [3.337, 9.752, 17.062], [3.053, 2.141, 21.262], [0.327, 2.133, 21.457], [4.457, 7.382, 21.752], [3.085, 0.384, 23.213], [8.337, 0.385, 23.214], [10.512, 3.887, 17.837], [4.289, 3.531, 19.432], [0.321, 5.629, 21.461], [8.331, 3.884, 23.228], [0.834, 4.077, 15.835], [0.958, 2.4, 18.748], [9.488, 2.259, 16.936], [1.136, 7.596, 15.953], [9.704, 3.88, 21.752], [3.081, 3.881, 23.223], [0.646, 0.378, 23.272], [6.509, 5.455, 15.288], [3.045, 5.627, 21.265], [8.806, 4.079, 14.621], [8.294, 5.627, 21.267], [8.387, 5.781, 19.137], [8.304, 2.143, 21.267], [0.328, 9.128, 21.453], [5.158, 0.598, 15.429], [1.811, 7.522, 19.514], [1.795, 2.132, 22.845], [8.334, 7.38, 23.218], [2.665, 9.78, 14.558], [5.893, 7.387, 23.282], [3.27, 8.196, 15.733], [10.444, 0.623, 17.89], [1.608, 0.027, 18.968], [9.498, 4.167, 19.561], [4.457, 3.884, 21.752], [7.046, 2.135, 22.849], [5.574, 9.132, 21.46], [1.547, 5.116, 18.098], [9.027, 5.305, 17.215], [9.349, 0.15, 19.526], [9.242, 7.5, 19.554], [3.644, 2.078, 17.518], [7.01, 8.888, 18.474], [0.643, 7.381, 23.277], [6.775, 1.508, 15.651], [5.897, 0.384, 23.275], [9.709, 7.378, 21.749], [5.89, 3.884, 23.281], [5.704, 7.59, 17.91], [4.463, 0.385, 21.748], [3.082, 7.38, 23.22], [7.041, 5.633, 22.852], [5.578, 2.136, 21.459], [4.687, 4.745, 15.168], [5.57, 5.635, 21.466], [2.989, 9.077, 19.077], [3.052, 9.131, 21.264], [2.896, 6.032, 19.083], [10.401, 2.46, 15.002], [3.673, 2.79, 14.929], [1.794, 9.128, 22.844], [9.996, 9.47, 14.346], [8.304, 9.131, 21.265], [2.75, 1.742, 19.307], [0.64, 3.879, 23.278], [9.714, 0.38, 21.747], [7.044, 9.132, 22.846], [4.106, 0.271, 19.653], [1.176, 1.169, 16.201], [1.79, 5.628, 22.849], [4.55, 7.529, 19.646], [3.158, 0.945, 15.806], [9.748, 9.441, 17.106], [1.405, 5.785, 15.437], [8.485, 7.295, 15.408], [6.276, 2.749, 14.137], [4.557, 2.483, 13.314], [0.838, 1.422, 13.631], [7.172, 5.184, 12.18], [4.361, 4.622, 17.137], [8.469, 9.124, 19.41], [9.974, 8.332, 15.779], [7.672, 3.794, 13.171], [5.444, 7.981, 15.796], [6.579, 5.961, 18.422], [1.158, 10.156, 13.514], [8.254, 5.481, 15.611], [6.905, 8.014, 14.678], [3.251, 6.142, 15.074], [0.189, 6.557, 11.417], [3.544, 7.327, 17.559], [6.163, 2.662, 17.227]]}, "run_times": ["melt and quench of 2 cells with the learned potential PET-MAD, 64 runs (164 atoms): 2,013 to 5,082 s each on 4 vCPUs (AMD EPYC, Intel Xeon).", "r²SCAN relaxation, 128 runs (164 atoms): 107 to 628 s each on 16 vCPUs (AMD EPYC, Intel Xeon).", "HSE06 single point, 4 runs (164 atoms): 346 to 918 s each on 16 vCPUs (AMD EPYC, Intel Xeon)."]}